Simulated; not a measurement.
{"subject": "Segregation of Ta to the coincidence interface of Ir(111) with Ta-terminated WC-type TaN(0001)", "series": ["Guests at the coincidence interface of Ir(111) with Ta-terminated WC-type TaN(0001), in which the guest changes", "Ta at the interfaces of Ir (fcc), in which the other material or the faces that meet changes"], "method": "Plane-wave PAW r²SCAN, at a cutoff of 570 eV, with no spin–orbit coupling, zero-point energy or entropy. The periodic cell has 187 sites and one guest for every 1.02 nm² of the interface, 10.9 Å from its images. Its size is fixed, and its second interface, whose atoms are held, is 13.4 Å away across the Ir. The learned potential PET-MAD proposed forms at the interface from 27 starts. r²SCAN relaxed 7 of those forms, mostly the likeliest to be lowest. The perfect crystal, in a cell of 108 sites, was searched likewise. The starts had the guest both on sites and in holes, and an atom that it replaces goes to the perfect crystal. A guest beside a vacancy wasn't tried, and a large one may lie lower there. Nor was it tried on the sites of the TaN or inside that, where it may lie lower. Relaxations ran to 0.015 eV/Å, looser than the program's default, on 4 k-points with a Gaussian smearing of 0.25 eV. Each energy is a single point on 25 k-points, at a smearing of 0.15 eV, with a search for lower electronic states, extrapolated to no smearing. In those the program solves a few k-points and interpolates to the rest, which isn't its default, and the search's trials take a coarser mesh. The other cells' meshes are about as dense. The other methods are such single points on r²SCAN's lowest structures, scaled to their own volume of Ir: PBEsol (480 eV, lengths × 0.9959) and RPBE (480 eV, lengths × 1.011). Neighbours are an element's atoms up to 1.25 times as far as its nearest. A segregation energy is a form's energy less that of the guest's lowest form in the perfect crystal, so a negative one means that the interface binds it. Whether the guest would dissolve or precipitate isn't tested.", "known_errors": "In our tests on 6 cases at interfaces, twice the area moved the lowest segregation energy by 0.04 eV on average (8% of the mean size, and at most 0.11 eV), and the change in the work of separation by 0.07 eV on average (8% of the mean size, and at most 0.18 eV). Harder searches on other potentials found a form over 0.05 eV lower, in the bulk or at the interface, in none of 20 random cases, and on the faces in 4 of 20. None of those tests had a compound wire or SiO2. ", "lab_check": "Too few measurements could be compared to pass or fail our segregation energies at interfaces. Against the only one, a loosely measured enthalpy at Al's interface with Al₂O₃, r²SCAN bound the guest too weakly, by 57% of the measured size.", "clean_interface": {"method": "r²SCAN", "surface_cells_of_wire_and_partner": [16, 13], "angle_between_their_shortest_lattice_vectors_deg": 13.9, "wire_strain_percent": 0, "partner_principal_strains_percent": [2.7, 2.7], "wire_thickness_A": 13.4, "partner_thickness_A": 10.9, "wire_atoms_in_a_full_layer": 16, "wire_atoms_added_at_the_interface": 0, "wires_outer_layers": [{"atoms": 16, "spacing_from_the_partners_first_layer_A": 2.27}], "pairs_across_the_interface": {"Ir-N": {"shortest_A": 3.61}, "Ir-Ta": {"shortest_A": 2.5, "within_3.73_A": {"pairs_per_nm2": 52.7, "mean_A": 3.01}}}, "work_of_separation_J_m2": 6.1, "work_of_parting_one_layer_within_the_wire_J_m2": 3.76, "found_by": "learned potentials' searches over translations and the number of the wire's atoms, with the lowest forms relaxed in r²SCAN. The orientation and termination were chosen, and the interface was kept sharp."}, "in_the_perfect_crystal": [{"form": "in place of Ir", "r²SCAN": {"site_without_the_guest": {"neighbours": "12 Ir at a mean 2.72 Å", "Voronoi_volume_A3": 14.2}, "guest_to_neighbours_A": {"Ir": [2.72, 2.72, 2.72, 2.72, 2.72, 2.72, 2.72, 2.72, 2.72, 2.72, 2.72, 2.72]}, "guest_Voronoi_volume_A3": 14.2, "largest_move_of_the_host_A": 0.03, "guest_Bader_charge_e": 1.77, "guest_Hirshfeld_moment_muB": 0.0}, "PBEsol": {"guest_Hirshfeld_moment_muB": 0.0}, "RPBE": {"guest_Hirshfeld_moment_muB": 0.0}}], "at_the_interface": [{"form": "in place of Ir, 3.4 Å from the plane", "such_places_per_nm2": 0.98, "r²SCAN": {"site_without_the_guest": {"neighbours": "12 Ir at a mean 2.73 Å", "Voronoi_volume_A3": 14.3}, "guest_to_neighbours_A": {"Ir": [2.7, 2.7, 2.7, 2.71, 2.72, 2.72, 2.75, 2.75, 2.75, 2.76, 2.76, 2.76]}, "guest_Voronoi_volume_A3": 14.4, "largest_move_of_the_host_A": 0.04, "guest_Bader_charge_e": 1.75, "guest_Hirshfeld_moment_muB": 0.0, "segregation_energy_eV": 0.13}, "PBEsol": {"guest_Hirshfeld_moment_muB": 0.0}, "RPBE": {"guest_Hirshfeld_moment_muB": 0.0}}, {"form": "in place of Ir, 3.4 Å from the plane", "such_places_per_nm2": 2.93, "r²SCAN": {"site_without_the_guest": {"neighbours": "12 Ir at a mean 2.74 Å", "Voronoi_volume_A3": 14.6}, "guest_to_neighbours_A": {"Ir": [2.69, 2.71, 2.72, 2.72, 2.73, 2.73, 2.75, 2.75, 2.77, 2.77, 2.8, 2.83]}, "guest_Voronoi_volume_A3": 14.7, "largest_move_of_the_host_A": 0.05, "guest_Bader_charge_e": 1.74, "guest_Hirshfeld_moment_muB": 0.0, "segregation_energy_eV": 0.22}}, {"form": "in place of Ir, 3.4 Å from the plane", "such_places_per_nm2": 2.93, "r²SCAN": {"site_without_the_guest": {"neighbours": "12 Ir at a mean 2.73 Å", "Voronoi_volume_A3": 14.4}, "guest_to_neighbours_A": {"Ir": [2.68, 2.71, 2.71, 2.71, 2.72, 2.72, 2.72, 2.74, 2.76, 2.76, 2.79, 2.84]}, "guest_Voronoi_volume_A3": 14.5, "largest_move_of_the_host_A": 0.04, "guest_Bader_charge_e": 1.74, "guest_Hirshfeld_moment_muB": 0.0, "segregation_energy_eV": 0.22}}, {"form": "in place of Ir, 3.4 Å from the plane", "such_places_per_nm2": 2.93, "r²SCAN": {"site_without_the_guest": {"neighbours": "12 Ir at a mean 2.72 Å", "Voronoi_volume_A3": 14.3}, "guest_to_neighbours_A": {"Ir": [2.67, 2.7, 2.7, 2.71, 2.72, 2.73, 2.73, 2.73, 2.76, 2.77, 2.78, 2.84]}, "guest_Voronoi_volume_A3": 14.5, "largest_move_of_the_host_A": 0.08, "guest_Bader_charge_e": 1.74, "guest_Hirshfeld_moment_muB": 0.0, "segregation_energy_eV": 0.23}}, {"form": "in place of Ir, 3.4 Å from the plane", "such_places_per_nm2": 2.93, "r²SCAN": {"site_without_the_guest": {"neighbours": "12 Ir at a mean 2.73 Å", "Voronoi_volume_A3": 14.4}, "guest_to_neighbours_A": {"Ir": [2.7, 2.7, 2.71, 2.71, 2.71, 2.72, 2.74, 2.75, 2.76, 2.76, 2.76, 2.79]}, "guest_Voronoi_volume_A3": 14.5, "largest_move_of_the_host_A": 0.06, "guest_Bader_charge_e": 1.74, "guest_Hirshfeld_moment_muB": 0.0, "segregation_energy_eV": 0.26}}, {"form": "in place of Ir, 3.5 Å from the plane (the tightest site)", "such_places_per_nm2": 2.93, "r²SCAN": {"site_without_the_guest": {"neighbours": "12 Ir at a mean 2.71 Å", "Voronoi_volume_A3": 14.1}, "guest_to_neighbours_A": {"Ir": [2.65, 2.67, 2.71, 2.71, 2.72, 2.72, 2.72, 2.73, 2.75, 2.75, 2.76, 2.76]}, "guest_Voronoi_volume_A3": 14.2, "largest_move_of_the_host_A": 0.05, "guest_Bader_charge_e": 1.73, "guest_Hirshfeld_moment_muB": 0.0, "segregation_energy_eV": 0.39}}, {"form": "in place of Ir, 1.2 Å from the plane (the roomiest site)", "such_places_per_nm2": 2.93, "r²SCAN": {"site_without_the_guest": {"neighbours": "2 Ta at a mean 2.80 Å and 9 Ir at a mean 2.74 Å", "Voronoi_volume_A3": 15.0}, "guest_to_neighbours_A": {"Ir": [2.6, 2.64, 2.65, 2.69, 2.7, 2.7, 2.73, 2.78, 2.9], "Ta": [2.72, 3.23, 3.24]}, "guest_Voronoi_volume_A3": 15.1, "largest_move_of_the_host_A": 0.12, "guest_Bader_charge_e": 1.44, "guest_Hirshfeld_moment_muB": 0.0, "segregation_energy_eV": 1.41}}], "lowest_form": {"segregation_energy_eV": {"r²SCAN": 0.13, "PBEsol": 0.09, "RPBE": 0.11}, "agreement": "The methods agree on the sign. In r²SCAN, PBEsol and RPBE the guest prefers the bulk. They span 0.04 eV, or 31% of the largest."}, "cohesion": {"method": "The cell is parted between its two materials by 13 Å of vacuum, with a dipole correction, and relaxed. The change in the work of separation is the guest's energy on the faces less that in its lowest form at the interface (Rice and Wang's measure), so a positive one strengthens it and a negative one embrittles it. This is ideal brittle parting, with no plasticity, and it matters only as far as the guest gathers there. r²SCAN relaxed 3 of the potential's forms on the faces. The two materials stay joined at the cell's second interface.", "lab_check": "This sort missed its lab check, of the sign of a guest's effect on adhesion. With the guest in the lowest form that counted on either face, r²SCAN (in some cases r²SCAN+rVV10) had the right sign in 12 of 13 cases where it lowers a measured adhesion, and in 6 of 11 where it raises one (3 of 11 before we found values on oxides' faces unsound, and stopped counting them). With the guest kept on the wire's face those were 9 of 13 and 9 of 11. Most of the measurements are loose, and a bare face can be far more reactive than a real one.", "doubts": ["Some of these results are doubtful; see the notes after them."], "with_the_guest_on_the_face_of_the_wire": {"form": "in place of Ir, 2.1 Å beneath the outermost plane of the face of Ir", "r²SCAN": {"site_without_the_guest": {"neighbours": "12 Ir at a mean 2.71 Å", "Voronoi_volume_A3": 14.0}, "guest_to_neighbours_A": {"Ir": [2.64, 2.64, 2.64, 2.71, 2.71, 2.71, 2.71, 2.71, 2.71, 2.78, 2.78, 2.78]}, "guest_Voronoi_volume_A3": 14.1, "largest_move_of_the_host_A": 0.05, "guest_Bader_charge_e": 1.79, "guest_Hirshfeld_moment_muB": 0.0, "change_in_work_function_eV": -0.05, "segregation_energy_eV": -0.25}, "PBEsol": {"guest_Hirshfeld_moment_muB": 0.0}, "RPBE": {"guest_Hirshfeld_moment_muB": 0.0}, "change_in_work_of_separation_eV_per_guest": {"r²SCAN": -0.38, "PBEsol": -0.31, "RPBE": -0.34}}, "with_the_guest_on_the_face_of_the_other_material": {"form": "added, 2.0 Å beyond the outermost plane of the face of TaN", "r²SCAN": {"guest_to_neighbours_A": {"Ta": [2.68, 2.68, 2.68]}, "largest_move_of_the_host_A": 0.04, "guest_Bader_charge_e": -0.34, "guest_Hirshfeld_moment_muB": 1.42, "change_in_work_function_eV": -0.82}, "PBEsol": {"guest_Hirshfeld_moment_muB": 0.84}, "RPBE": {"guest_Hirshfeld_moment_muB": 1.08}}, "notes_on_the_results": {"doubts": ["In r²SCAN, on the faces, the cell without the guest is magnetic, which may be an artefact.", "The clean Ir parts more easily within itself, so this isn't where the joint would break, and its own atoms may also gain by staying on the other face."]}}, "structure": {"about": "The lowest form at the interface, relaxed in r²SCAN, in Å, from the guest outwards. The interface is normal to z.", "cell": [[10.875, 0.0, 0.0], [-5.437, 9.418, 0.0], [-5.437, 3.139, 24.319]], "atoms": "Ta 0.00 0.00 0.00; Ir -1.38 2.32 -0.05; Ir -1.32 -2.36 -0.05; Ir 2.70 0.04 -0.05; Ir 1.39 -2.33 -0.07; Ir 1.33 2.37 -0.07; Ir -2.71 -0.03 -0.07; Ir 0.01 -1.56 -2.26; Ir -1.36 0.77 -2.26; Ir 1.35 0.79 -2.26; Ir 1.38 -0.76 2.26; Ir -1.35 -0.81 2.27; Ir -0.03 1.58 2.26; Ir 2.69 1.68 2.19; Ir -2.80 1.49 2.19; Ir 0.11 -3.17 2.19; Ir 2.74 -1.56 -2.26; Ir -2.72 -1.59 -2.26; Ir -0.02 3.15 -2.26; Ta 0.00 0.00 4.47; Ir -2.70 -3.06 2.24; Ir -1.30 3.87 2.24; Ir 4.00 -0.81 2.24; Ir 0.05 -4.69 -0.12; Ir -4.09 2.30 -0.12; Ir 4.04 2.39 -0.12; Ir 0.01 4.70 -0.02; Ir -4.08 -2.35 -0.02; Ir 4.07 -2.36 -0.02; Ir -1.37 -0.79 -4.46; Ir 0.00 1.58 -4.46; Ir 1.37 -0.79 -4.46; Ir -1.35 -3.92 -2.29; Ir -2.72 3.13 -2.29; Ir 4.07 0.79 -2.29; Ir 1.38 -3.91 -2.29; Ir -4.08 0.76 -2.29; Ir 2.70 3.15 -2.29; Ir 2.76 -3.26 2.27; Ir 1.44 4.02 2.27; Ir -4.21 -0.76 2.27; Ta -2.90 -0.77 4.49; Ta 2.12 -2.12 4.49; Ta 0.78 2.89 4.49; Ir 5.40 -0.01 -0.06; Ir -2.71 -4.67 -0.06; Ir -2.69 4.68 -0.06; Ta -0.93 -2.94 4.47; Ta -2.08 2.28 4.47; Ta 3.02 0.67 4.47; Ir -2.73 1.60 -4.52; Ir -0.02 -3.16 -4.52; Ir 2.75 1.56 -4.52; Ir -4.05 3.83 2.05; Ir 5.44 -1.57 -2.25; Ir 4.08 -3.92 -2.25; Ir -5.53 1.59 2.05; Ir -4.07 -0.79 -4.49; Ir 1.36 3.92 -4.49; Ir 2.72 -3.13 -4.49; Ir 4.10 -0.80 -4.49; Ir -1.36 3.95 -4.49; Ir -2.74 -3.15 -4.49; N 0.40 -1.69 5.92; N -1.66 0.50 5.92; N 1.26 1.19 5.92; Ir 0.00 0.00 -6.61; Ir -5.44 3.14 -2.30; Ir 5.44 -3.14 2.37; Ta -4.89 1.41 4.47; N -2.54 -2.43 5.97; N 3.37 -0.98 5.97; N -0.83 3.41 5.97; Ta -3.82 -3.68 4.51; Ta 5.10 -1.47 4.51; Ta -1.28 5.15 4.51; Ir -2.70 0.05 -6.69; Ir 1.31 -2.37 -6.69; Ir 1.40 2.31 -6.69; Ir -5.42 1.56 -4.50; Ir -1.41 -2.37 -6.68; Ir 2.76 -0.04 -6.68; Ir -1.34 2.41 -6.68; Ir -4.08 3.94 -4.50; Ta 0.00 0.00 7.34; N -3.75 2.69 5.93; N 2.50 -3.83 5.96; N -4.57 -0.25 5.96; N 2.07 4.08 5.96; Ta -4.22 4.48 4.47; Ir 5.44 -3.14 -4.51; Ta 2.08 -2.17 7.35; Ta -2.92 -0.72 7.35; Ta 0.84 2.89 7.35; Ta -0.85 -2.90 7.35; Ta -2.09 2.19 7.35; Ta 2.94 0.72 7.35; Ir -6.73 4.00 2.05; Ir 6.79 -3.92 -2.25; Ir 4.07 -2.37 -6.73; Ir -0.03 -4.72 -6.72; Ir -4.07 2.39 -6.72; Ir 4.10 2.33 -6.72; Ir 2.69 -4.69 -6.72; Ir 5.47 0.01 -6.72; N 5.44 -3.14 5.98; N 0.41 -1.69 8.78; N -1.67 0.49 8.78; N 1.26 1.20 8.78; Ir -1.27 0.86 -8.82; Ir -0.11 -1.53 -8.82; Ir 1.38 0.67 -8.82; Ta -5.01 1.45 7.35; Ta -3.77 -3.63 7.36; Ta 5.03 -1.45 7.36; Ta -1.26 5.08 7.36; Ir -6.81 3.91 -4.50; N -6.67 1.90 5.93; Ta -7.21 3.53 4.47; N -2.51 -2.41 8.78; N 3.35 -0.97 8.78; N -0.84 3.38 8.78; Ir -2.78 -1.47 -8.96; Ir 2.66 -1.67 -8.96; Ir 0.12 3.14 -8.96; Ta -4.19 4.35 7.35; N -5.89 4.82 5.93; Ir 6.79 -2.34 -6.73; Ir 5.46 -4.71 -6.73; Ir -3.94 0.89 -9.04; Ir 1.20 -3.86 -9.04; Ir 2.75 2.97 -9.04; N -4.59 -0.23 8.78; N -3.76 2.67 8.78; Ir -1.49 -3.95 -9.01; Ir -2.67 3.26 -9.01; Ir 4.16 0.68 -9.01; Ta 0.00 0.00 10.22; Ir 5.43 -1.61 -9.01; Ta 2.08 -2.17 10.22; Ta -2.92 -0.72 10.22; Ta 0.84 2.89 10.22; Ir 4.12 -3.91 -9.01; Ta -0.85 -2.90 10.22; Ta 2.94 0.72 10.22; Ta -2.09 2.19 10.22; N 5.44 -3.14 8.79; N -2.94 5.56 8.78; Ta -7.11 3.61 7.35; Ir -5.44 3.14 -9.09; N -6.68 1.93 8.78; Ta -1.78 0.39 -11.23; Ta 0.56 -1.74 -11.23; Ta 1.23 1.35 -11.23; Ta -1.26 5.08 10.21; Ta -5.01 1.45 10.22; Ir 8.15 -4.74 -6.72; N -5.86 4.83 8.78; Ta 3.36 -0.85 -11.23; N -1.67 0.50 11.64; N 0.40 -1.69 11.64; N 1.26 1.20 11.64; Ta -5.85 -1.45 10.21; Ta -4.19 4.36 10.22; Ir 6.76 -3.89 -9.01; N -2.54 -2.43 11.60; N 3.37 -0.98 11.60; N -0.83 3.41 11.60; Ta 2.56 -3.92 -11.23; Ta -3.83 2.60 -11.26; Ta -0.33 -4.61 -11.26; Ta 4.16 2.02 -11.26; N -4.57 -0.25 11.61; N -3.75 2.70 11.65; Ta 6.20 -0.25 -11.23; Ta 5.44 -3.14 -11.24; Ta -7.11 3.61 10.22; N -8.78 4.09 8.78; N 5.44 -3.14 11.59; N -2.93 5.59 11.61; Ta 4.50 -6.08 -11.23; N -6.66 1.90 11.65; N -5.90 4.82 11.65; Ta 8.45 -2.49 -11.23; Ta 7.55 -5.24 -11.23; Ta -9.20 5.79 10.21; N -8.81 4.09 11.61"}, "run_times": ["relaxations with the learned potential PET-MAD, which propose the guest's sites, 3 runs (108 to 187 atoms): 152 to 173 s each on 16 vCPUs (AMD EPYC, Intel Xeon).", "r²SCAN relaxation, 4 runs (108 to 109 atoms): 135 to 554 s each on 8 vCPUs (AMD EPYC).", "r²SCAN single point, with a search for lower electronic states, in the DFT code (108 atoms): 302 s on 16 vCPUs (AMD EPYC).", "r²SCAN single point, with a search for lower electronic states, in the DFT code, 2 runs (108 to 187 atoms): 43 to 296 s each on one H200.", "PBEsol stresses of the perfect crystal, for its lattice, in the DFT code (1 atoms): 5 s on 16 vCPUs (AMD EPYC).", "PBEsol single point, with a search for lower electronic states, in the DFT code, 2 runs (108 to 187 atoms): 134 to 806 s each on 16 vCPUs (AMD EPYC).", "PBEsol single point, with a search for lower electronic states, in the DFT code, 3 runs (108 to 187 atoms): 21 to 55 s each on one H200.", "RPBE stresses of the perfect crystal, for its lattice, in the DFT code (1 atoms): 5 s on 16 vCPUs (AMD EPYC).", "RPBE single point, with a search for lower electronic states, in the DFT code, 2 runs (108 to 187 atoms): 177 to 1,352 s each on 16 vCPUs (AMD EPYC).", "RPBE single point, with a search for lower electronic states, in the DFT code, 3 runs (108 to 187 atoms): 22 to 76 s each on one H200.", "r²SCAN relaxation, 9 runs (187 atoms): 366 to 682 s each on 16 vCPUs (AMD EPYC, AMD EPYC 9755, Intel Xeon, Intel Xeon 6975P-C).", "r²SCAN single point, with a search for lower electronic states, in the DFT code (187 atoms): 1,683 s on 32 vCPUs (AMD EPYC).", "r²SCAN single point, with a search for lower electronic states, in the DFT code, 9 runs (187 to 188 atoms): 106 to 377 s each on one H100.", "r²SCAN relaxation (187 atoms): 54 s on one H200.", "r²SCAN relaxation, 3 runs (187 to 188 atoms): 58 to 97 s each on one H100.", "r²SCAN relaxation (187 atoms): 1,757 s on 32 vCPUs (Intel Xeon).", "PBEsol single point, with a search for lower electronic states, in the DFT code, 2 runs (187 to 188 atoms): 51 to 67 s each on one H100.", "RPBE single point, with a search for lower electronic states, in the DFT code, 2 runs (187 to 188 atoms): 75 to 80 s each on one H100."]}